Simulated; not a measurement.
{"formula": "Zr2Mn2In", "space_group": "Cmmm", "property": "magnetic ground state among collinear orders", "method": {"name": "r²SCAN", "program": "dft", "known_error": "On metals of V to Ni other than oxides and halides in our tests, it told rightly whether a magnet has a net moment or is an antiferromagnet in 82 of 96, made strong magnets' net moments 14% too large on average, and gave moments to 13 of 22 that have no magnetic order. Its competing phases and elements may have used any of our builds. Put on one zero, their energies agreed within 0.13 meV per atom in nine of ten, but about one magnetic run in fifty ended in another state."}, "notes": ["The moments are spins alone, and a site's is that within a sphere whose radius is about 0.4 of its atom's shortest bond.", "Moments that are too large can reverse the polarisation's sign, as they do in iron.", "In our tests r²SCAN made most magnetic metals' net moments too large, a few by over half. A weak moment can be several times too large, and even a large one may not be real.", "r²SCAN's large moments on Mn made several metals' volumes over 5% too large in our tests."], "caution": "Some of these results are doubtful; see the notes after them.", "structure": {"cell": {"a": 4.567, "b": 14, "c": 3.078}, "sites": [["Zr", "4i", 0, 0.1208, 0], ["Mn", "4j", 0, 0.2984, 0.5], ["In", "2c", 0.5, 0, 0.5]], "relaxed_in": "r²SCAN", "starting_structure": "a calculated one from the Alexandria database"}, "values": {"magnetic_order": "ferromagnetic", "kind_of_order_is_decided_in_this_method": false, "net_moment_μB_per_formula_unit": 7.69, "magnetisation_T": 0.91, "site_moments_μB": {"Zr": -0.05, "Mn": 3.77}, "spin_polarisation_at_fermi_level_percent": -2, "list_of_orders": [{"order": "parallel spins", "energy_meV_per_magnetic_atom": 0}, {"order": "spins opposed in none of the Mn–Mn pairs at 2.66 Å, none at 3.08 Å and all at 5.65 Å", "energy_meV_per_magnetic_atom": 10.3}, {"order": "spins opposed in none of the Mn–Mn pairs at 2.66 Å, all at 3.08 Å and all at 5.65 Å", "energy_meV_per_magnetic_atom": 24}, {"order": "spins opposed in half of the Mn–Mn pairs at 2.66 Å, none at 3.08 Å and none at 5.65 Å", "energy_meV_per_magnetic_atom": 29}, {"order": "spins opposed in all of the Mn–Mn pairs at 2.66 Å, all at 3.08 Å and none at 5.65 Å", "energy_meV_per_magnetic_atom": 79}]}, "ground_state": {"method": "r²SCAN", "program": "dft", "energy_above_hull_meV_per_atom": 129}, "notes_on_the_results": {"notes": ["By their coarse meshes of k-points, the list's energies can be several meV off.", "The polarisation is averaged over about 0.1 eV, and is negative since it favours the minority spin.", "The crystal's relaxation moved far from the starting structure.", "Another structure of this formula, one built by analogy with a form of Zr₂Ni₂In, in space group P4/mbm, lies 61 meV per atom below the crystal.", "The magnetic order is undecided, since the lowest states are too close to rank with confidence. One of them has opposed spins and no net moment, and the values are for another.", "This is the lowest state found from 31 collinear starts. The list's distances and energies, per Mn, are from rougher runs with fewer k-points, on one structure close to the final one. With the two compared states relaxed and with the full k-points, the best other state (spins opposed in half of the pairs at 2.66 Å, none at 3.08 Å and none at 5.65 Å) lies 3.5 meV per Mn higher. The list leaves out further states, from +36 up.", "The best other state has relaxed into a structure that differs from the ground state's by a strain of up to 5.4% and shifts of up to 0.05 Å. A start with parallel spins that is relaxed from there reaches no clearly lower form."]}}